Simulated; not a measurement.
{"formula": "CaGd2O4", "space_group": "Fd-3m", "property": "relaxed structure and formation energy", "method": {"name": "r²SCAN", "program": "dft", "known_error": "On oxides and halides in our tests, it missed measured formation enthalpies by 0.07 eV per atom and volumes by 1% on average. Its competing phases and elements may have used any of our builds. Put on one zero, their energies agreed within 0.13 meV per atom in nine of ten, but about one magnetic run in fifty ended in another state."}, "notes": ["A learned potential took the relaxation's first steps, and DFT finished it. No distortion of lower symmetry was looked for, except any that an order of spins or orbitals brings, so the crystal may be unstable against one.", "The hull is built from a list of measured and predicted phases of these elements, in the same method. Most of those were relaxed by a learned potential and then loosely by DFT, which in a few left the potential's cell as it was.", "The formation energy is relative to fcc Ca, ferromagnetic hcp Gd and O₂ molecules.", "The relaxed crystal is itself among the listed phases, one from the Materials Project.", "The gap in r²SCAN is typically 20 to 30% too narrow, by our tests.", "r²SCAN can choose the wrong magnetic order, or give one to a crystal that really has none."], "values": {"formation_energy_eV_per_atom": -3.5, "energy_above_hull_meV_per_atom": 78, "cohesive_energy_eV_per_atom": 6.57, "band_gap_eV": 4.26, "gap_is_direct": false, "least_direct_gap_eV": 4.38, "density_g_per_cm3": 6.03, "volume_Å3_per_atom": 16.47, "magnetic_order": "antiferromagnetic", "kind_of_order_is_decided_in_this_method": true, "net_moment_μB_per_formula_unit": 0.0, "dimensions_of_bonding": 3, "is_polar": false, "nearest_neighbours_Å": {"Ca–O": 2.31, "Gd–O": 2.32}, "neighbours": {"Ca": "4 O at 2.31 Å [CaO₄ tetrahedron]", "Gd": "6 O at 2.32 Å [GdO₆ octahedron, angles 84 to 96°]", "O": "1 Ca at 2.31 Å and 3 Gd at 2.32 Å"}, "shortest_distances_of_other_pairs_Å": {"Gd–Gd": 3.44}, "lowest_mixture_of_other_formulas": [{"formula": "Gd2O3", "space_group": "Ia-3", "share_of_atoms": 0.714, "formation_energy_eV_per_atom": -3.722, "structure_is_from": "the Materials Project"}, {"formula": "CaO", "space_group": "Fm-3m", "share_of_atoms": 0.286, "formation_energy_eV_per_atom": -3.219, "structure_is_from": "the Materials Project"}], "energy_above_that_mixture_meV_per_atom": 78}, "structure": {"origin_choice": 2, "cell": {"a": 9.734}, "sites": [["Ca", "8a", 0.125, 0.125, 0.125], ["Gd", "16d", 0.5, 0.5, 0.5], ["O", "32e", 0.262, 0.262, 0.262]], "relaxed_in": "r²SCAN", "before_relaxation": {"source": "a calculated one from the Materials Project", "space_group": "Fd-3m", "origin_choice": 2, "cell": {"a": 9.79}, "sites": [["Ca", "8a", 0.125, 0.125, 0.125], ["Gd", "16d", 0.5, 0.5, 0.5], ["O", "32e", 0.2619, 0.2619, 0.2619]]}}, "notes_on_the_results": {"notes": ["Through its 4 O, Ca shares corners with 12 Gd. Through its 6 O, Gd shares edges with 6 Gd, and corners with 6 Ca.", "Another structure of this formula, one from the Materials Project in space group Pnma, lies 4 meV per atom below the crystal, which counts as a tie, and its volume is about 14% smaller.", "The band gap is indirect, from X to Γ. The least direct gap lies at Γ."]}, "run_times": {"relaxation_and_ground_state": ["The learned potential PET-OMat, first guess at the structure, which DFT may not use (14 atoms): 8 s on 4 vCPUs (AMD EPYC).", "r²SCAN single point, 7 runs (spin-polarised): from 9 s (14 atoms, 4×4×4 k-mesh) to 29 s (28 atoms, 32 k-points, light settings) on 4 vCPUs (AMD EPYC), summing to 1.8 min.", "r²SCAN single point, 2 runs (14 atoms, 6×6×6 k-mesh, spin-polarised): 9 to 10 s each on 16 vCPUs (AMD EPYC).", "r²SCAN relaxation (14 atoms, 4×4×4 k-mesh, spin-polarised, 5 steps): 18 s on 4 vCPUs (AMD EPYC).", "r²SCAN single point with band energies, 2 runs (14 atoms, 6×6×6 k-mesh, spin-polarised): 10 s (bands at 8 k-points) and 16 s (bands at 51 k-points) on 16 vCPUs (AMD EPYC).", "Together these used 21 vCPU-minutes."]}}